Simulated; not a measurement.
{"formula": "C8H7IO", "space_group": "Cc", "property": "electric field gradients and quadrupole couplings", "method": {"name": "r²SCAN+rVV10", "program": "dft", "known_error": "In our tests on 74 crystals, 83 quadrupole couplings of various elements lay typically 10% from the measured ones, and within 25% four times in five, though small ones can be far off."}, "notes": ["The gradients are for atoms at rest. Vzz is the tensor's principal value of largest size. A coupling is the size of eQVzz/h, for the isotope's tabulated quadrupole moment Q (Stone, IAEA, INDC(NDS)-0833, 2021). A site's number counts its element's sites in the structure's order.", "Spin–orbit coupling is left out, which can move the gradients at and beside I. In our tests it moved some heavy elements' by next to nothing, and Bi's in Bi₂Se₃ by over half.", "Our tests had no ²H. Where water or a CH₃, NH₃ or NH₄ group turns, a measured coupling is an average, and can be far smaller.", "The remaining notes are on the crystal's structure and ground state.", "In a crystal of molecules, the gap in r²SCAN+rVV10 was typically 35 to 45% narrower than by G₀W₀ in our tests.", "With spin–orbit coupling a gap in r²SCAN+rVV10 is usually too narrow, so it needn't be nearer the real one than the gap without."], "caution": "Some of these results are doubtful; see the notes after them.", "values": {"sites": {"C1": {"Vzz_1e21_V_per_m2": 2.7, "asymmetry": 0.2}, "C2": {"Vzz_1e21_V_per_m2": 2.67, "asymmetry": 0.22}, "C3": {"Vzz_1e21_V_per_m2": -3.19, "asymmetry": 0.06}, "C4": {"Vzz_1e21_V_per_m2": -0.72, "asymmetry": 0.86}, "C5": {"Vzz_1e21_V_per_m2": 5.2, "asymmetry": 0.2}, "C6": {"Vzz_1e21_V_per_m2": 2.36, "asymmetry": 0.32}, "C7": {"Vzz_1e21_V_per_m2": 3.37, "asymmetry": 0.03}, "C8": {"Vzz_1e21_V_per_m2": 3.5, "asymmetry": 0.06}, "H1": {"Vzz_1e21_V_per_m2": 2.86, "asymmetry": 0.06, "isotope": "2H", "quadrupole_coupling_size_MHz": 0.197, "highest_NQR_line_MHz": 0.151}, "H2": {"Vzz_1e21_V_per_m2": 2.84, "asymmetry": 0.07, "isotope": "2H", "quadrupole_coupling_size_MHz": 0.196, "highest_NQR_line_MHz": 0.15}, "H3": {"Vzz_1e21_V_per_m2": 2.82, "asymmetry": 0.03, "isotope": "2H", "quadrupole_coupling_size_MHz": 0.195, "highest_NQR_line_MHz": 0.148}, "H4": {"Vzz_1e21_V_per_m2": 2.78, "asymmetry": 0.04, "isotope": "2H", "quadrupole_coupling_size_MHz": 0.192, "highest_NQR_line_MHz": 0.146}, "H5": {"Vzz_1e21_V_per_m2": 2.73, "asymmetry": 0.02, "isotope": "2H", "quadrupole_coupling_size_MHz": 0.189, "highest_NQR_line_MHz": 0.142}, "H6": {"Vzz_1e21_V_per_m2": 2.84, "asymmetry": 0.06, "isotope": "2H", "quadrupole_coupling_size_MHz": 0.196, "highest_NQR_line_MHz": 0.15}, "H7": {"Vzz_1e21_V_per_m2": 2.84, "asymmetry": 0.03, "isotope": "2H", "quadrupole_coupling_size_MHz": 0.196, "highest_NQR_line_MHz": 0.149}, "O": {"Vzz_1e21_V_per_m2": -17.5, "asymmetry": 0.23, "isotope": "17O", "quadrupole_coupling_size_MHz": 10.9, "highest_NQR_line_MHz": 3.22}, "I": {"Vzz_1e21_V_per_m2": 111, "asymmetry": 0.12, "Vzz_axis": "towards a neighbouring C", "isotope": "127I", "quadrupole_coupling_size_MHz": 1840, "highest_NQR_line_MHz": 550}}}, "structure": {"cell": {"a": 19.18, "b": 6.822, "c": 5.807, "beta": 94.27}, "sites": [["C", "4a", 0, 0.1831, 0], ["C", "4a", 0.0322, 0.3086, 0.3836], ["C", "4a", 0.0508, 0.2417, 0.1697], ["C", "4a", 0.2813, 0.2708, 0.6147], ["C", "4a", 0.3355, 0.2331, 0.8088], ["C", "4a", 0.4102, 0.24, 0.7569], ["C", "4a", 0.43, 0.3057, 0.5432], ["C", "4a", 0.462, 0.1835, 0.9259], ["H", "4a", 0.0148, 0.1299, 0.835], ["H", "4a", 0.0721, 0.3537, 0.515], ["H", "4a", 0.2299, 0.2298, 0.6655], ["H", "4a", 0.2926, 0.1917, 0.4588], ["H", "4a", 0.2807, 0.4276, 0.5728], ["H", "4a", 0.3909, 0.3476, 0.4076], ["H", "4a", 0.4464, 0.1319, 0.0907], ["O", "4a", 0.3193, 0.202, 0.0062], ["I", "4a", 0.156, 0.2317, 0.097]], "relaxed_in": "r²SCAN+rVV10", "starting_structure": "a measured one from the Crystallography Open Database"}, "ground_state": {"method": "r²SCAN+rVV10", "program": "dft", "energy_above_hull_meV_per_atom": 192, "magnetic_order": "none"}, "notes_on_the_results": {"notes": ["Among the atoms of I, Vzz lies along 2 different directions.", "By Löwdin's projections, I's p orbital along the axis of Vzz holds 1.07 electrons, and the two across it 1.94 each on average. These counts move charge from anions to cations, so they compare only between sites with like neighbours, and to about 0.03 electron. In our tests such counts followed large changes of a gradient, but not always those of about 10%.", "Where the asymmetry is near 1, Vzz's sign and axis say little.", "The remaining notes are on the crystal's structure and ground state.", "Its volume ends 6% smaller than in the measured structure from which it began. The calculation leaves out thermal and zero-point expansion."]}, "run_times": {"this_property": ["r²SCAN+rVV10 single point with electric field gradients (34 atoms, 120 k-points): 32 s on 16 vCPUs (Intel Xeon).", "r²SCAN+rVV10 single point (34 atoms, 120 k-points): 49 s on 16 vCPUs (Intel Xeon).", "Together these used 22 vCPU-minutes."]}}